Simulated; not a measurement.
{"formula": "C10H10Cl2N2", "space_group": "P-1", "property": "electric field gradients and quadrupole couplings", "method": {"name": "r²SCAN+rVV10", "program": "dft", "known_error": "In our tests on 74 crystals, 83 quadrupole couplings of various elements lay typically 10% from the measured ones, and within 25% four times in five, though small ones can be far off."}, "notes": ["The gradients are for atoms at rest. Vzz is the tensor's principal value of largest size. A coupling is the size of eQVzz/h, for the isotope's tabulated quadrupole moment Q (Stone, IAEA, INDC(NDS)-0833, 2021). A site's number counts its element's sites in the structure's order.", "Our tests had no ²H, and no ¹⁴N in a molecule. Where water or a CH₃, NH₃ or NH₄ group turns, a measured coupling is an average, and can be far smaller.", "The remaining notes are on the crystal's structure and ground state.", "In a crystal of molecules, the gap in r²SCAN+rVV10 was typically 35 to 45% narrower than by G₀W₀ in our tests."], "caution": "Some of these results are doubtful; see the notes after them.", "structure": {"cell": {"a": 6.06, "b": 9.324, "c": 9.714, "alpha": 107.94, "beta": 91.24, "gamma": 102.45}, "sites": [["C", "2i", -0.0036, 0.5005, 0.2084], ["C", "2i", 0.0115, 0.246, 0.7857], ["C", "2i", 0.1156, 0.3799, 0.7565], ["C", "2i", 0.116, 0.287, 0.1691], ["C", "2i", 0.1935, 0.7649, 0.1482], ["C", "2i", 0.2059, 0.5119, 0.1468], ["C", "2i", 0.2513, 0.6814, 0.5654], ["C", "2i", 0.2628, 0.7189, 0.7297], ["C", "2i", 0.3048, 0.645, 0.1136], ["C", "2i", 0.4641, 0.7702, 0.521], ["H", "2i", 0.1124, 0.1695, 0.1659], ["H", "2i", 0.1013, 0.7123, 0.5285], ["H", "2i", 0.2288, 0.5563, 0.5129], ["H", "2i", 0.2765, 0.3885, 0.7097], ["H", "2i", 0.288, 0.8436, 0.7821], ["H", "2i", 0.4052, 0.6841, 0.7709], ["H", "2i", 0.3837, 0.261, 0.446], ["H", "2i", 0.4597, 0.6546, 0.0595], ["H", "2i", 0.454, 0.7468, 0.4037], ["H", "2i", 0.4875, 0.8953, 0.5722], ["N", "2i", 0.0574, 0.6458, 0.7796], ["N", "2i", 0.2774, 0.3763, 0.1244], ["Cl", "2i", 0.1408, 0.0915, 0.7404], ["Cl", "2i", 0.3105, 0.9302, 0.1044]], "relaxed_in": "r²SCAN+rVV10", "starting_structure": "a measured one from the Crystallography Open Database"}, "values": {"sites": {"C1": {"Vzz_1e21_V_per_m2": -2.44, "asymmetry": 0.1}, "C2": {"Vzz_1e21_V_per_m2": 3.05, "asymmetry": 0.77}, "C3": {"Vzz_1e21_V_per_m2": 1.59, "asymmetry": 0.29}, "C4": {"Vzz_1e21_V_per_m2": -2.55, "asymmetry": 0.27}, "C5": {"Vzz_1e21_V_per_m2": 3.22, "asymmetry": 0.65}, "C6": {"Vzz_1e21_V_per_m2": -1.84, "asymmetry": 0.58}, "C7": {"Vzz_1e21_V_per_m2": 0.52, "asymmetry": 0.95}, "C8": {"Vzz_1e21_V_per_m2": 3.61, "asymmetry": 0.24}, "C9": {"Vzz_1e21_V_per_m2": 2.47, "asymmetry": 0.37}, "C10": {"Vzz_1e21_V_per_m2": 0.66, "asymmetry": 0.5}, "H1": {"Vzz_1e21_V_per_m2": 2.8, "asymmetry": 0.1, "isotope": "2H", "quadrupole_coupling_size_MHz": 0.194, "highest_NQR_line_MHz": 0.15}, "H2": {"Vzz_1e21_V_per_m2": 2.72, "asymmetry": 0.02, "isotope": "2H", "quadrupole_coupling_size_MHz": 0.188, "highest_NQR_line_MHz": 0.142}, "H3": {"Vzz_1e21_V_per_m2": 2.73, "asymmetry": 0.02, "isotope": "2H", "quadrupole_coupling_size_MHz": 0.189, "highest_NQR_line_MHz": 0.143}, "H4": {"Vzz_1e21_V_per_m2": 2.9, "asymmetry": 0.08, "isotope": "2H", "quadrupole_coupling_size_MHz": 0.2, "highest_NQR_line_MHz": 0.154}, "H5": {"Vzz_1e21_V_per_m2": 2.7, "asymmetry": 0.07, "isotope": "2H", "quadrupole_coupling_size_MHz": 0.186, "highest_NQR_line_MHz": 0.143}, "H6": {"Vzz_1e21_V_per_m2": 2.54, "asymmetry": 0.07, "isotope": "2H", "quadrupole_coupling_size_MHz": 0.175, "highest_NQR_line_MHz": 0.135}, "H7": {"Vzz_1e21_V_per_m2": 2.79, "asymmetry": 0.02, "isotope": "2H", "quadrupole_coupling_size_MHz": 0.193, "highest_NQR_line_MHz": 0.146}, "H8": {"Vzz_1e21_V_per_m2": 2.68, "asymmetry": 0.07, "isotope": "2H", "quadrupole_coupling_size_MHz": 0.185, "highest_NQR_line_MHz": 0.142}, "H9": {"Vzz_1e21_V_per_m2": 2.81, "asymmetry": 0.02, "isotope": "2H", "quadrupole_coupling_size_MHz": 0.194, "highest_NQR_line_MHz": 0.146}, "H10": {"Vzz_1e21_V_per_m2": 2.78, "asymmetry": 0.03, "isotope": "2H", "quadrupole_coupling_size_MHz": 0.192, "highest_NQR_line_MHz": 0.146}, "N1": {"Vzz_1e21_V_per_m2": -6.11, "asymmetry": 0.1, "isotope": "14N", "quadrupole_coupling_size_MHz": 3.02, "highest_NQR_line_MHz": 2.34}, "N2": {"Vzz_1e21_V_per_m2": -7.37, "asymmetry": 0.21, "isotope": "14N", "quadrupole_coupling_size_MHz": 3.64, "highest_NQR_line_MHz": 2.92}, "Cl1": {"Vzz_1e21_V_per_m2": 36.0, "asymmetry": 0.11, "Vzz_axis": "towards a neighbouring C", "isotope": "35Cl", "quadrupole_coupling_size_MHz": 71.1, "highest_NQR_line_MHz": 35.6}, "Cl2": {"Vzz_1e21_V_per_m2": 35.6, "asymmetry": 0.12, "Vzz_axis": "towards a neighbouring C", "isotope": "35Cl", "quadrupole_coupling_size_MHz": 70.3, "highest_NQR_line_MHz": 35.2}}}, "ground_state": {"method": "r²SCAN+rVV10", "program": "dft", "energy_above_hull_meV_per_atom": 287, "magnetic_order": "none"}, "notes_on_the_results": {"notes": ["By Löwdin's projections, Cl1's p orbital along the axis of Vzz holds 1.27 electrons, and the two across it 1.94 each on average; Cl2's p orbital along the axis of Vzz holds 1.27 electrons, and the two across it 1.94 each on average. These counts move charge from anions to cations, so they compare only between sites with like neighbours, and to about 0.03 electron. In our tests such counts followed large changes of a gradient, but not always those of about 10%.", "Where the asymmetry is near 1, Vzz's sign and axis say little.", "The remaining notes are on the crystal's structure and ground state.", "Its volume ends 7% smaller than in the measured structure from which it began. The calculation leaves out thermal and zero-point expansion.", "Another structure of this formula, a measured one (COD 7114911) in space group C2/c, made of separate Cl and C₁₀H₁₀N₂ groups, lies 65 meV per atom below the crystal."]}, "run_times": {"this_property": ["r²SCAN+rVV10 single point with electric field gradients (48 atoms, 96 k-points): 27 s on 16 vCPUs (Intel Xeon).", "r²SCAN+rVV10 single point (48 atoms, 96 k-points): 23 s on 16 vCPUs (AMD EPYC).", "Together these used 13 vCPU-minutes."]}}